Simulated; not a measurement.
{"formula": "EuCu3Fe4O12", "space_group": "Im-3", "property": "effective masses", "method": {"name": "r²SCAN+U without spin–orbit coupling or phonons, as the bare bands' conductivity masses, averaged over each edge's carriers at 300 K", "program": "The DFT code and BoltzTraP2 26.3.1"}, "notes": ["The distance to the next band is the least at one k-point, among the states within 0.1 eV of the edge.", "The masses are averaged over magnetic domains.", "Spin–orbit coupling on its heavy atoms can change the masses markedly.", "The moments are held in their order, which a real crystal may have lost at 300 K. Another order, even of nearly the same energy, can halve or double a heavy mass.", "These masses can depend strongly on the U, and with the same U two codes differed by a quarter in one of our tests. Real carriers in such a crystal may hop as small polarons, which are left out.", "The remaining notes are on the crystal's structure and ground state.", "The measured crystal that matches it was made under high pressure, and may be only metastable at normal pressure.", "r²SCAN puts Eu's filled 4f levels too high, which narrows the gap of a compound of divalent Eu or closes it, and its volume can be 5% too small. It also binds trivalent Eu too weakly, by about 0.6 eV for each Eu atom beyond its usual error, in our test against measurement. r²SCAN binds monovalent Cu in oxides too weakly against divalent Cu and the metal, by about 0.1 eV for each Cu atom in our test against measurement. So it makes Cu₂O unstable against CuO and Cu, though the real one is stable.", "Beside the open 4f shell of trivalent Ce, Eu or Yb, the gap in r²SCAN+U usually opens at the 4f levels, and was 4 to 8 times too narrow in our tests on five oxides.", "r²SCAN+U can choose the wrong magnetic order, or give one to a crystal that really has none."], "caution": "Some of these results are doubtful; see the notes after them.", "values": {"electron_mass_mₑ": 16, "electron_density_of_states_mass_mₑ": 7.8, "effective_density_of_conduction_states_at_300_K_per_cm3": 5.5e+20, "distance_to_the_next_conduction_band_of_its_spin_eV": 0.79, "hole_mass_mₑ": 2.6, "hole_density_of_states_mass_mₑ": 4.4, "effective_density_of_valence_states_at_300_K_per_cm3": 2.3e+20, "distance_to_the_next_valence_band_of_its_spin_eV": 0.0}, "structure": {"cell": {"a": 7.387}, "sites": [["Eu", "2a", 0, 0, 0], ["Cu", "6b", 0, 0.5, 0.5], ["Fe", "8c", 0.25, 0.25, 0.25], ["O", "24g", 0, 0.166, 0.3108]], "relaxed_in": "r²SCAN+U (U = 2.5 eV on Fe)", "starting_structure": "a measured one from the Crystallography Open Database"}, "ground_state": {"method": "r²SCAN+U", "program": "dft", "energy_above_hull_meV_per_atom": 7, "magnetic_order": "antiferromagnetic", "kind_of_order_is_decided_in_this_method": false}, "notes_on_the_results": {"notes": ["Two bands of one spin meet at the valence top.", "HSE06 puts a band edge in another valley, so the masses may differ from these.", "The gap of these bands, 0.12 eV, is well under HSE06's, 2.00, but HSE06 can overstate the gaps of such compounds, so either may be the nearer.", "The real crystal may be a metal, without these band edges.", "The magnetic cell is twice as large as the crystal's primitive cell. That folds the bands, so the next band can be the same one, brought from another wavevector.", "The remaining notes are on the crystal's structure and ground state.", "Its Eu has a moment of about 6 μB, which marks it as trivalent, or nearly so. The real trivalent ion has no moment in its ground state, since its orbital moment, which is left out here, cancels its spin. r²SCAN+U also puts its one empty majority-spin 4f level at or just above the Fermi level, which closes any real gap or makes it far too narrow.", "The magnetic order is undecided, since the states that were compared may fill their orbitals differently.", "A distortion to a lower symmetry shifts atoms by up to 0.02 Å, which is averaged out in the structure that is given."], "on_the_method": {"known_error": "We have no test on magnets or on bands as narrow as its electrons', whose masses depend strongly on the functional and the U, and whose real carriers often hop as small polarons."}}, "run_times": {"this_property": ["r²SCAN+U single point with band energies, 7 runs (40 atoms, 108 k-points, spin-polarised): from 95 s (bands at 26 k-points) to 3.9 min (bands at 136 k-points) on 16 vCPUs (AMD EPYC), summing to 22 min.", "BoltzTraP2, band interpolation and Boltzmann transport (40 atoms, 22 bands, 309 irreducible k-points): 8 s on 4 vCPUs (AMD EPYC).", "Together these used 6.0 vCPU-hours."]}}